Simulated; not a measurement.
{"formula": "La2Au6Ga", "space_group": "P-3m1", "property": "orbital make-up of the electronic states", "method": {"name": "r²SCAN, with Löwdin's projections of the states", "program": "our DFT code", "known_error": "In our tests on 61 crystals, our DFT code and VASP agreed within 0.05 eV on a centre and 1 point on a share nine times in ten, but another choice of orbitals often changes a share by 10 to 60% of itself, and typically moves a centre by 0.1 eV, or by 0.3 for an early metal's d and 0.7 for a metal's p."}, "notes": ["Our DFT code projects the states on free atoms' orbitals, made orthogonal by Löwdin's method, and our own script averages over energy, so counts and shares are approximate.", "A shell's centre is the mean energy of the middle 80% of its filled states, over all its element's atoms, and its marks are the means around their 10% and 90% points. Its count includes its share of the bonds, so a formally empty shell has one too.", "Energies are from the Fermi level, and states are counted down to −12 eV, or −17 for La 5d, Ga 4s and Ga 4p. A shell may have gaps between its marks, so its centre is a mean and needn't be a level. Weight in a distant band can pull a mark far out, and the centre too.", "Densities of states are of both spins, and are converged to about 5%, except beside narrow peaks and in dips. Those at the Fermi level are averaged over about 0.1 eV, so beside a steep edge they take in its tail.", "The rest of the states lies in shells that aren't named, such as most elements' outer s, or in no orbital, as between the atoms. Most metals' empty p shells aren't projected on, so their neighbours' counts and shares take in part of that weight.", "The d shell of La is wide enough to take in part of the neighbours' states, so its weight in the filled states and at the Fermi level can be too high.", "The f shell of La is empty in the free atom, so its count is mixed in from other states, and its weight in the filled states and at the Fermi level depends much on the projection.", "These states are calculated without spin–orbit coupling, which would split Au 5d."], "values": {"filled_shells": {"La 5d": {"electrons_per_atom": 2.1, "centre_eV": -3.21, "lower_mark_eV": -6.3, "upper_mark_eV": -0.4}, "La 4f": {"electrons_per_atom": 0.2, "centre_eV": -2.6, "lower_mark_eV": -5.7, "upper_mark_eV": -0.2}, "Au 5d": {"electrons_per_atom": 9.6, "centre_eV": -4.7, "lower_mark_eV": -5.9, "upper_mark_eV": -3.3}, "Ga 4s": {"electrons_per_atom": 1.3, "centre_eV": -6.84, "lower_mark_eV": -8.7, "upper_mark_eV": -1.4}, "Ga 4p": {"electrons_per_atom": 2.5, "centre_eV": -3.38, "lower_mark_eV": -6.4, "upper_mark_eV": -0.6}}, "states_at_the_fermi_level_per_eV_per_atom": 0.4, "mean_states_per_eV_per_atom_in_ranges_from_the_fermi_level": {"−1.5 to 0 eV": 0.36, "−0.3 to 0 eV": 0.39, "0 to 0.3 eV": 0.45, "0 to 1.5 eV": 0.64}, "shares_at_the_fermi_level_percent": {"La 5d": 38, "Ga 4p": 12, "Au 5d": 11, "La 4f": 5, "Ga 4s": 3, "the rest": 30}, "states_at_the_fermi_level_per_eV_per_atom_of_its_element": {"La 5d": 0.68, "La 4f": 0.096, "Au 5d": 0.067, "Ga 4s": 0.11, "Ga 4p": 0.44}}, "structure": {"cell": {"a": 6.339, "c": 5.609}, "sites": [["La", "2d", "1/3", "2/3", 0.1715], ["Au", "6i", 0.18, 0.82, 0.6879], ["Ga", "1a", 0, 0, 0]], "relaxed_in": "r²SCAN", "starting_structure": "a calculated one from the Alexandria database"}, "ground_state": {"method": "r²SCAN", "program": "our DFT code", "energy_above_hull_meV_per_atom": 49, "magnetic_order": "none"}, "notes_on_the_results": {"notes": ["Within 1.5 eV of the Fermi level the density of states, per eV and atom and averaged over about 0.1 eV, is highest (0.81) at +1.35 eV. Within 1.5 eV of the Fermi level it is lowest (0.31) at −1.35 eV."]}, "run_times": {"this_property": ["Our DFT code, r²SCAN single point with density of states (9 atoms, 7×7×7 k-mesh, 12×12×12 k-mesh for the density of states): 22 s on 16 vCPUs (AMD EPYC)."]}}